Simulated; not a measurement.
{"formula": "ZnIrTeO6", "space_group": "P-31c", "property": "lattice thermal conductivity", "of": {"temperature_K": 600}, "method": {"name": "the phonons' Boltzmann equation with three-phonon, four-phonon and isotope scattering but none by spins, and wave-like tunnelling between branches, on forces from r²SCAN", "program": "The DFT code, phono3py 4.13 and FourPhonon 1.3, with our own scripts for the force constants", "known_error": "Our test against measurement left out runs that failed such a check."}, "notes": ["The crystal is taken as perfectly ordered, and any mixing of its elements on one kind of site, as in a solid solution, would usually lower the conductivity, and greatly if their masses differ widely.", "Wavevectors q are in the reciprocal axes of the conventional cell.", "The values leave out spin–orbit coupling.", "The remaining notes are on the crystal's structure and ground state.", "The magnetic orders were compared without spin–orbit coupling, which is strong on Ir, and can change which is lowest.", "r²SCAN can choose the wrong magnetic order, or give one to a crystal that really has none."], "caution": "Some of these results are doubtful; see the notes after them.", "structure": {"cell": {"a": 5.161, "c": 8.815}, "sites": [["Zn", "2b", 0, 0, 0], ["Ir", "2c", "1/3", "2/3", 0.25], ["Te", "2d", "2/3", "1/3", 0.25], ["O", "12i", 0.0055, 0.3515, 0.6323]], "relaxed_in": "r²SCAN", "starting_structure": "a calculated one from the Alexandria database"}, "values": {"conductivity_W_per_m_K": null}, "ground_state": {"method": "r²SCAN", "program": "dft", "energy_above_hull_meV_per_atom": 80, "magnetic_order": "antiferromagnetic", "kind_of_order_is_decided_in_this_method": false}, "notes_on_the_results": {"notes": ["The conductivity isn't settled, since the fitted force constants miss the cubic forces by 26.9%, where the limit is 25%. That is a failure of the fit, which in a magnet or a metal can come of the electrons changing their state as the atoms move.", "The solution itself came to 2.53 W/(m K), as a mean over directions. That and the figures below may be far off, and count as no values. The force constants were fitted to the forces in 20 randomly displaced supercells, without the long-range forces of Born charges, for which the crystal's gap in r²SCAN is too narrow.", "By direction, the solution came to 2.88 W/(m K) in the plane of a and b, and 1.81 along c.", "The forces are those of the antiferromagnetic state that was calculated, at 0 K. Its spins then have less symmetry than the crystal, so the fit averages the force constants over their domains, and misses the harmonic forces by 4.4%. Heat that the spins carry is left out, and so is their scattering of phonons. That scattering would lower the lattice's part, above all where the spins are disordered. In our test at 300 K, MnF₂, MnO and MnTe, and NiO and Fe₂O₃ with a U, came out at 0.7 to 1.4 times their measured conductivities, but Cr₂O₃ at 3.4 times.", "The heat capacity is 3.39 MJ/(m³ K). In displacements as large as classical thermal motion's, the cubic forces are 21% of the harmonic ones. The strongest bonds set that figure, which says little of a loosely held atom. Over all the modes, most of which carry little heat, the phonons' widths are on average 5.8% of their frequencies. Four-phonon collisions make 14% of the scattering of those that carry the heat.", "Half of the heat is carried by phonons below 59 cm⁻¹, and nine tenths below 224, in a spectrum that reaches 683 and whose widest gap runs from 396 to 443. Half is carried by free paths of over 12 nm, in modes that hold 0.64% of the heat capacity. Half is carried by phonons that are faster than 2.8 km/s, and half by those that live longer than 3.2 ps. These medians follow whichever modes still carry the heat, so more scattering can raise them.", "By frequency, in steps of 50 cm⁻¹ from zero, the shares of the heat are 28, 50, 8, 3, 3, 2 and 2%, with 4% above 350. By branch, counted from the lowest at each wavevector, the first 6 carry 12, 29, 22, 7, 10 and 3%, and the other 48 together 17%.", "These are the 8 modes with the largest shares of the heat on this mesh of 405 wavevectors, each with its number of equivalent wavevectors, its frequency, speed and lifetime, and their joint share: branch 3 at q = (1/9, 0, 0), ×6, 51 cm⁻¹, 6.0 km/s, 9.7 ps, 9.3%; branch 2 at q = (1/9, 0, 0), ×6, 27 cm⁻¹, 3.2 km/s, 30 ps, 8.1%; branch 2 at q = (1/9, 0, 1/5), ×12, 31 cm⁻¹, 2.8 km/s, 20 ps, 6.8%; branch 3 at q = (1/9, 0, 1/5), ×12, 59 cm⁻¹, 5.4 km/s, 4.5 ps, 5.9%; branch 3 at q = (0, 0, 1/5), ×2, 34 cm⁻¹, 4.3 km/s, 20 ps, 3.4%; branch 2 at q = (1/9, 0, 2/5), ×12, 49 cm⁻¹, 2.6 km/s, 9.5 ps, 2.2%; branch 1 at q = (1/9, 0, 1/5), ×12, 30 cm⁻¹, 3.1 km/s, 4.6 ps, 1.9%; branch 5 at q = (2/9, 0, 1/5), ×12, 102 cm⁻¹, 5.1 km/s, 2.0 ps, 1.8%. The modes nearest Γ also stand for the longer waves that the mesh misses, so their shares, and those of the lowest frequencies, depend on the mesh.", "It would be 16% higher without four-phonon scattering, the same with one isotope of each element, and 1% higher by relaxation times. Tunnelling between modes gives 17% of it, or 0.44 W/(m K), which is left out of the shares of the heat above. Our own correction for the longest sound waves, which phono3py's mesh samples poorly, gives 13% of the conductivity. In grains of 100 nm, whose walls scatter every phonon, it is 2.11 W/(m K), or 83% as much. That includes 0.44 W/(m K) of tunnelling, which was calculated again with the walls' scattering added to the modes' widths. Of the heat in those grains, tunnelling aside, half is carried below 72 cm⁻¹ and nine tenths below 260, and the lowest three branches carry 57%. With tunnelling, the conductivity within such a grain is 2.40 W/(m K) along a, 2.40 along b and 1.52 along c. Tunnelling isn't calculated again for the mean values without four-phonon scattering and with one isotope of each element, but is held at 0.44 W/(m K).", "By the fitted force constants, the lowest optical mode at Γ is 65 cm⁻¹, moving the atoms mostly perpendicular to c, with 47% of its kinetic energy on Ir, 32% on Te and 21% on O; and the lowest mode of the waves that double the cell, at A, is 44 cm⁻¹, moving the atoms mostly perpendicular to c, with 42% of its kinetic energy on Ir, 28% on Te and 20% on O. A mode can be low because its atoms are heavy, so these shares needn't show which atom is held most loosely.", "At 600 K its phonons are strongly damped. Heat then also shifts their frequencies, which is left out, and can change the value by a third or more.", "A separate calculation of its harmonic spectrum, by frozen waves, found no imaginary mode at its own wavevectors.", "The remaining notes are on the crystal's structure and ground state.", "The magnetic order is undecided, since the lowest states are too close to rank with confidence.", "The gap depends on the order: in r²SCAN and on the same k-points, another state, with a net moment of 1.0 μB per formula unit, has a gap that is 0.10 eV narrower.", "A distortion to a lower symmetry strains the crystal by up to 0.5% and shifts atoms by up to 0.04 Å, which is averaged out in the structure that is given.", "The ground state's band edges weren't searched for again with spin–orbit coupling, so its gap with that may be too wide.", "Without a U, the gap in r²SCAN of a compound with moments on an open d shell can be several times too narrow."]}, "run_times": {"this_property": ["Drawing of randomly displaced supercells: 7 s on 4 vCPUs (AMD EPYC).", "r²SCAN single point, 12 runs (360 atoms, spin-polarised): from 6.6 min (2×2×2 k-mesh) to 41 min (18 k-points) on 32 vCPUs, summing to 3.3 h.", "r²SCAN single point, 12 runs (spin-polarised): from 7.2 min (216 atoms, 12 k-points) to 18 min (288 atoms, 12 k-points) on 16 vCPUs (AMD EPYC), summing to 2.4 h.", "phono3py and FourPhonon, phonon Boltzmann transport with three-phonon scattering and randomly sampled four-phonon processes, after a fit of force constants to given forces (18 atoms, 405 three-phonon q-points): 4.0 min on 16 vCPUs (AMD EPYC).", "Together these used 146 vCPU-hours."]}}